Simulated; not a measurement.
{"formula": "InGeSbO6", "space_group": "P4_2nm", "property": "effective masses", "method": {"name": "r²SCAN without spin–orbit coupling or phonons, as the bare bands' conductivity masses, averaged over each edge's carriers at 300 K", "program": "The DFT code and BoltzTraP2 26.3.1"}, "notes": ["A carrier's mass is the harmonic mean over directions.", "The distance to the next band is the least at one k-point, among the states within 0.1 eV of the edge.", "The remaining notes are on the crystal's structure and ground state.", "The gap of an oxide of Zn, Cd, In or tetravalent Sn in r²SCAN is often half the real one."], "caution": "Some of these results are doubtful; see the notes after them.", "values": {"electron_mass_mₑ": 0.23, "electron_masses_by_direction_mₑ": {"in the ab plane": 0.25, "along c": 0.21}, "electron_density_of_states_mass_mₑ": 0.23, "effective_density_of_conduction_states_at_300_K_per_cm3": 2.7e+18, "conduction_bottom_at": "Γ", "distance_to_the_next_conduction_band_eV": 2.49, "hole_mass_mₑ": 1.7, "hole_masses_by_direction_mₑ": {"in the ab plane": 1.6, "along c": 2.1}, "hole_density_of_states_mass_mₑ": 1.6, "effective_density_of_valence_states_at_300_K_per_cm3": 5.2e+19, "valence_top_at": "Γ", "distance_to_the_next_valence_band_eV": 0.29}, "structure": {"cell": {"a": 4.662, "c": 9.251}, "sites": [["In", "2a", 0, 0, 0], ["Ge", "2a", 0, 0, 0.332], ["Sb", "2a", 0, 0, 0.667], ["O", "4c", 0.1801, 0.1801, 0.4937], ["O", "4c", 0.1976, 0.1976, 0.1817], ["O", "4c", 0.2089, 0.2089, 0.8224]], "relaxed_in": "r²SCAN", "starting_structure": "a calculated one from the Alexandria database"}, "ground_state": {"method": "r²SCAN", "program": "dft", "energy_above_hull_meV_per_atom": 46, "magnetic_order": "none"}, "notes_on_the_results": {"notes": ["The gap of these bands, 1.53 eV, is well under HSE06's with spin–orbit coupling, 2.64, so a light band's mass is probably too light."], "on_the_method": {"known_error": "These bands' gap is far from HSE06's, which our tests don't cover, and a light band's mass can then be off by a factor of two or more."}}, "run_times": {"this_property": ["r²SCAN single point with band energies, 2 runs (18 atoms, 75 k-points): 19 s (bands at 40 k-points) and 25 s (bands at 52 k-points) on 4 vCPUs (AMD EPYC).", "r²SCAN single point with band energies, 4 runs (18 atoms, 75 k-points): from 12 s (bands at 64 k-points) to 24 s (bands at 320 k-points) on 16 vCPUs (AMD EPYC), summing to 70 s.", "BoltzTraP2, band interpolation and Boltzmann transport (18 atoms, 3 bands, 204 irreducible k-points): 7 s on 4 vCPUs (Intel Xeon).", "Together these used 22 vCPU-minutes."]}}